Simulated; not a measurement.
{"formula": "SrMgAuZn2", "space_group": "Imm2", "property": "optical response and colour of a metal", "method": {"name": "r²SCAN", "program": "dft", "known_error": "In our tests on 21 metals, its reflectance near 633 nm missed the measured one by 4 percentage points in the median, but by 19 to 28 in copper, TiN and AuAl₂, and in an earlier test by 38 in VN."}, "notes": ["The spectrum is that of independent particles, without local fields or spin–orbit coupling. The free electrons' damping isn't calculated, but taken as 0.1 eV. The transitions between bands are smeared by 0.1 eV, and their lifetimes, which would smooth peaks and dips, are left out.", "A reflectance is a flat surface's at normal incidence, and the colour is that of its mirror reflection in daylight. They and ε are means over polarisations. The film is free-standing and has that mean ε, and the sunlight is AM1.5G. The sphere is far smaller than the wavelength, and a value for a range is a mean over photon energy.", "r²SCAN puts the filled d bands of Au too high, so any transitions from them begin too low, in a true metal by some tenths of an eV.", "The lowest plasmon is taken as the first energy at which ε₁ rises through zero with an ε₂ under 2, or under 5 if that zero is sharp. The strongest peak of energy loss can lie far higher. Over 8 eV ε₁ often grazes zero, so the plasmon can be many eV wide, and another zero could have counted. Its energy hasn't been tested against measurement."], "values": {"unscreened_plasma_energy_of_free_electrons_eV": 5.93, "least_unscreened_plasma_energy_over_polarisations_eV": 5.59, "polarisation_of_plasmon_and_onset": "none, as they are those of the mean ε", "lowest_plasmon_eV": 9.87, "interband_onset_eV": null, "reflectance_percent": {"450 nm": 61, "550 nm": 73, "633 nm": 81, "650 nm": 81}, "permittivity_at_633_nm": {"ε1": -18, "ε2": 9.4}, "interband_ε2": {"0.5 eV": 79, "0.75 eV": 45, "1 eV": 31, "1.25 eV": 22, "1.5 eV": 19, "2 eV": 7.8, "3 eV": 6.2, "5 eV": 3.8}, "plasmonic_quality_−ε1/ε2_at_633_nm": 1.9, "colour_CIELAB": {"L*": 88, "a*": 5, "b*": 10, "C*": 12}, "sunlight_absorbed_by_an_opaque_piece_percent": 25, "daylight_through_a_10_nm_film_percent": 43, "width_of_hyperbolic_range_eV": 0.0, "absorption_of_a_small_sphere_in_water_um2_per_um3": {"400 to 700 nm": 25, "700 to 1350 nm": 3.7}, "mean_interband_ε2_from_800_to_2500_nm": 36}, "structure": {"cell": {"a": 4.246, "b": 4.342, "c": 11.915}, "sites": [["Sr", "2a", 0, 0, 0], ["Mg", "2b", 0, 0.5, 0.2467], ["Au", "2a", 0, 0, 0.6072], ["Zn", "2a", 0, 0, 0.3863], ["Zn", "2b", 0, 0.5, 0.751]], "relaxed_in": "r²SCAN", "starting_structure": "a calculated one from the Alexandria database"}, "ground_state": {"method": "r²SCAN", "program": "dft", "energy_above_hull_meV_per_atom": 50, "magnetic_order": "none"}, "notes_on_the_results": {"notes": ["The free electrons' plasma energy is 5.93 eV (6.2 along a, 6.0 along b and 5.6 along c). With the transitions between bands, the lowest plasmon lies at 9.87 eV, where the mean ε₁ rises through zero and ε₂, with the free electrons' part, is 1.0.", "Up to 8 eV, the mean ε₂ of the transitions between bands has a local peak of 8.0 at 2.6 eV. It is already over 1 at 0.3 eV, the lowest energy that is looked at, so no onset is given. A clear window, in which it stays under 1 just above the plasmon, is looked for only where the plasmon lies under 5 eV.", "At 633 nm, depending on the polarisation, it reflects 81% along a, 78% along b and 86% along c, a contrast of 8 points.", "The absorption of a small sphere of it in water has no strong, clear peak between 0.5 and 5 eV, but rises to 110 μm² per μm³ by 5 eV. The sphere's plasmon needs ε₁ near −3.5 and a small ε₂."]}, "run_times": {"this_property": ["r²SCAN single point with independent-particle optics (5 atoms, 576 k-points, 71 bands, k·p interpolation between the k-points): 71 s on 4 vCPUs (AMD EPYC)."]}}